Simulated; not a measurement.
{"formula": "TlNiF3", "space_group": "P6_3/mmc", "property": "effective masses", "method": {"name": "r²SCAN+U without spin–orbit coupling or phonons, as the bare bands' conductivity masses, averaged over each edge's carriers at 300 K", "program": "The DFT code and BoltzTraP2 26.3.1"}, "notes": ["A carrier's mass is the harmonic mean over directions.", "The distance to the next band is the least at one k-point, among the states within 0.1 eV of the edge.", "A density-of-states mass is that of one band with both spins which would hold as many carriers.", "Spin–orbit coupling on its heavy atoms can change the masses markedly.", "The moments are held in their order, which a real crystal may have lost at 300 K. Another order, even of nearly the same energy, can halve or double a heavy mass.", "These masses can depend strongly on the U, and with the same U two codes differed by a quarter in one of our tests. Real carriers in such a crystal may hop as small polarons, which are left out.", "Coordinates of k are in the reciprocal axes of the conventional cell.", "The remaining notes are on the crystal's structure and ground state.", "In our tests on five chlorides and bromides, the gap in r²SCAN with a U was up to 1.5 eV too narrow. We have tested no fluoride, whose gap may be several eV too narrow.", "r²SCAN+U can choose the wrong magnetic order, or give one to a crystal that really has none."], "caution": "Some of these results are doubtful; see the notes after them.", "structure": {"cell": {"a": 5.857, "c": 14.327}, "sites": [["Tl", "2b", 0, 0, 0.25], ["Tl", "4f", "1/3", "2/3", 0.0949], ["Ni", "2a", 0, 0, 0], ["Ni", "4f", "1/3", "2/3", 0.6545], ["F", "6h", 0.5183, 0.0366, 0.25], ["F", "12k", 0.1658, 0.3316, 0.5794]], "relaxed_in": "r²SCAN+U (U = 2.4 eV on Ni)", "starting_structure": "a calculated one from the Materials Cloud three-dimensional crystals database, as copied in the data set Massive Atomic Diversity"}, "values": {"electron_mass_mₑ": 1.6, "electron_masses_by_direction_mₑ": {"in the ab plane": 1.5, "along c": 1.8}, "electron_density_of_states_mass_mₑ": 2.3, "effective_density_of_conduction_states_at_300_K_per_cm3": 8.9e+19, "conduction_bottom_at": "M", "distance_to_the_next_conduction_band_of_its_spin_eV": 0.0, "distance_to_the_conduction_bottom_of_the_other_spin_eV": 0.04, "hole_mass_mₑ": 3.8, "hole_masses_by_direction_mₑ": {"in the ab plane": 3.0, "along c": 7.9}, "hole_density_of_states_mass_mₑ": 8.5, "effective_density_of_valence_states_at_300_K_per_cm3": 6.2e+20, "valence_top_at": "near k = (0.42, 0.17, 0)", "distance_to_the_next_valence_band_of_its_spin_eV": 0.0, "distance_to_the_valence_top_of_the_other_spin_eV": 0.03}, "ground_state": {"method": "r²SCAN+U", "program": "dft", "energy_above_hull_meV_per_atom": 0, "magnetic_order": "ferrimagnetic"}, "notes_on_the_results": {"notes": ["The valence band comes within 0.02 eV of its top at M too."], "on_the_method": {"known_error": "We have no test on magnets or on bands as narrow as its holes', whose masses depend strongly on the functional and the U, and whose real carriers often hop as small polarons."}}, "run_times": {"this_property": ["r²SCAN+U single point with band energies, 8 runs (30 atoms, 147 k-points, spin-polarised): from 25 s (bands at 26 k-points) to 92 s (bands at 160 k-points) on 16 vCPUs (AMD EPYC), summing to 8.6 min.", "BoltzTraP2, band interpolation and Boltzmann transport (30 atoms, 22 bands, 327 irreducible k-points): 18 s on 4 vCPUs (Intel Xeon).", "Together these used 2.3 vCPU-hours."]}}